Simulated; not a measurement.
{"formula": "Mo2S3", "space_group": "P2_1/m", "property": "relaxed structure and ground state", "method": {"name": "revPBE", "program": "dft", "in_general": "The crystal is relaxed with density functional theory in a plane-wave PAW code, using revPBE, a GGA functional, with spin. DFT starts from a learned potential's guess (PET-MAD or PET-OMat) where that lies near the starting structure, and from the starting structure too where the guess goes far. A few collinear magnetic orders are tried wherever a moment survives, and the relaxation keeps the starting symmetry unless such an order lowers it. All this is at 0 K, for perfectly ordered crystals, without zero-point energy, spin–orbit coupling, a Hubbard U or long-range dispersion forces."}, "structure": {"cell": {"a": 6.221, "b": 3.219, "c": 8.749, "beta": 103.08}, "sites": [["Mo", "2e", 0.1079, 0.25, 0.1269], ["Mo", "2e", 0.3145, 0.25, 0.5091], ["S", "2e", 0.5054, 0.25, 0.3047], ["S", "2e", 0.7299, 0.25, 0.0132], ["S", "2e", 0.9709, 0.25, 0.6569]], "relaxed_in": "revPBE", "starting_structure": "a measured one from the Crystallography Open Database", "before_relaxation": {"space_group": "P2_1/m", "cell": {"a": 6.092, "b": 3.208, "c": 8.634, "beta": 102.43}, "sites": [["Mo", "2e", 0.108, 0.25, 0.132], ["Mo", "2e", 0.31, 0.25, 0.509], ["S", "2e", 0.505, 0.25, 0.303], ["S", "2e", 0.729, 0.25, 0.016], ["S", "2e", 0.963, 0.25, 0.661]]}}, "values": {"volume_Å3_per_atom": 17.06, "density_g_per_cm3": 5.61, "formation_energy_eV_per_atom": -0.618, "band_gap_eV": 0.0, "magnetic_order": "none"}, "measured": ["Measured at an unlisted temperature: a = 6.092 Å, b = 3.208 Å, c = 8.634 Å and β = 102.43° (Journal of Solid State Chemistry 2, 188, 1970; COD 1527605). The relaxed volume is 3.6% larger. In the measured cell, the relaxed fractional coordinates put every atom within 0.07 Å of its measured place."], "notes_on_the_results": {"notes": ["Relaxed Mo₂S₃: space group P2_1/m, 10 atoms in the primitive cell, 17.06 Å³ per atom, 5.61 g/cm³", "Neighbours: Mo1 has 6 S (1 at 2.34, 2 at 2.38 and 3 at 2.61 Å) and 5 Mo (2 at 2.82, 2 at 3.22 and 1 at 3.30 Å) [MoS₆ octahedron, uneven bonds, angles 76 to 106°]. Mo2 has 6 S at 2.36 to 2.74 Å and 5 Mo (2 at 2.85, 2 at 3.22 and 1 at 3.30 Å) [MoS₆ octahedron, uneven bonds, angles 76 to 106°]. S1 has 4 Mo (1 at 2.36, 2 at 2.38 and 1 at 2.61 Å). S2 has 3 Mo (1 at 2.34 and 2 at 2.38 Å). S3 has 5 Mo (2 at 2.59, 2 at 2.61 and 1 at 2.74 Å).", "Formation energy: −0.618 eV per atom, from bcc Mo (space group Im-3m) and orthorhombic S₈ (space group Fddd).", "Magnetism: no moments. No lower state came from starting with parallel or opposed spins.", "Band gap (revPBE): none, so it is a metal. The density of states at the Fermi level, averaged over about 0.1 eV, is 0.49 per eV per atom."]}, "run_times": {"this_calculation": ["revPBE single point, 11 runs (10 atoms): from 5 s (180 k-points, light settings) to 13 s (60 k-points, spin-polarised) on 4 vCPUs (AMD EPYC), summing to 98 s.", "revPBE single point, 2 runs (20 atoms, spin-polarised, light settings): 7 s (96 k-points) and 8 s (100 k-points) on 16 vCPUs (AMD EPYC).", "revPBE relaxation (10 atoms, 240 k-points, 7 steps): 8 s on 16 vCPUs (AMD EPYC).", "revPBE single point with band energies (10 atoms, 280 k-points, bands at 362 k-points): 6 s on 16 vCPUs (AMD EPYC).", "Together these used 14 vCPU-minutes."]}}